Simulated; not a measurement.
{"formula": "GdAgGe", "space_group": "P-62m", "property": "altermagnetism and spin splitting", "method": {"name": "r²SCAN", "program": "dft", "known_error": "Its classing of a given order agreed with a second analysis for all 137 antiferromagnets in our tests, so it is as sure as the calculated order and structure."}, "notes": ["These values belong to the calculated collinear order, which may well not be the real one, and another order would have others.", "The remaining notes are on the crystal's structure and ground state.", "r²SCAN can choose the wrong magnetic order in a metal."], "caution": "The crystal's structure or ground state is in some doubt; see the notes after the results.", "structure": {"cell": {"a": 7.19, "c": 4.241}, "sites": [["Gd", "3f", 0.4153, 0, 0], ["Ag", "3g", 0.7502, 0, 0.5], ["Ge", "1a", 0, 0, 0], ["Ge", "2d", "1/3", "2/3", 0.5]], "relaxed_in": "r²SCAN", "starting_structure": "a measured one from the Crystallography Open Database"}, "values": {"is_altermagnet": false, "largest_spin_moment_within_a_sphere_μB": 7.1}, "ground_state": {"method": "r²SCAN", "program": "dft", "energy_above_hull_meV_per_atom": 0, "magnetic_order": "antiferromagnetic", "kind_of_order_is_decided_in_this_method": false}, "notes_on_the_results": {"notes": ["In the calculated order, spins are opposed in 1/3 of the Gd–Gd pairs at 3.75 Å and in none at 4.24 Å. The real crystal's pattern can be another.", "It isn't an altermagnet, since a translation takes one spin's atoms to the other's, which makes the two spins' bands the same at every k-point. None of the orders that were searched is one.", "The remaining notes are on the crystal's structure and ground state.", "Learned potentials relaxed some other structures of this formula and put them higher, and DFT didn't calculate them, so one may still be lower.", "The magnetic order is undecided, since the lowest states are too close to rank with confidence."]}}